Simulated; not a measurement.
{"formula": "Sr2PdPtO6", "space_group": "R-3", "property": "large polarons", "method": {"name": "r²SCAN, by Fröhlich's model and Feynman's solution of it, from the band masses, the Born charges and the vibrations at Γ", "program": "dft", "known_error": "In our tests on six simple semiconductors and halides, the electrons' coupling lay within 20% of the value that follows from measurements in five (listed by Devreese, arXiv:cond-mat/0004497) and was half of it in CuCl (whose measured phonon we took from memory), and holes, edges of d or f bands and compounds of Pb, Bi or Po weren't tested."}, "notes": ["Spin–orbit coupling is left out. Where an edge is made of the levels of Pt, other than s levels, it can change that carrier's mass severalfold, and the other values change with the mass.", "Masses are in electron masses, at the polar phonons' energy from each band edge, and α is the Fröhlich coupling. The model leaves out short-range forces, which can trap a carrier whatever its α.", "Here k is in the reciprocal vectors of the cell that is given."], "caution": "Some of these results are doubtful; see the notes after them.", "values": {"electron_frohlich_coupling": 1.47, "electron_polaron_binding_meV": 38, "electron_polaron_mass_m_e": 3.6, "hole_frohlich_coupling": null, "hole_polaron_binding_meV": null, "hole_polaron_mass_m_e": null, "mean_longitudinal_polar_phonon_meV": 25}, "structure": {"cell": {"a": 5.715, "c": 13.176}, "sites": [["Sr", "6c", 0, 0, 0.2501], ["Pd", "3a", 0, 0, 0], ["Pt", "3b", 0, 0, 0.5], ["O", "18f", 0.0026, 0.4229, 0.2498]], "relaxed_in": "r²SCAN", "starting_structure": "a calculated one from the Alexandria database"}, "ground_state": {"method": "r²SCAN", "program": "dft", "energy_above_hull_meV_per_atom": 55, "magnetic_order": "none"}, "notes_on_the_results": {"notes": ["In r²SCAN, a Born tensor on Pt differs from its transpose by over 8 e, as in very few of our runs. So the electrons may be near an instability, and these values far off.", "ε∞ is 19.23 and ε₀ is 51.3, and 1/ε∞ − 1/ε₀, as a mean over directions, is 0.0324. The longitudinal polar modes that screen most lie between 14 and 74 meV. One mean stands for them only roughly.", "Electrons, at a point near k = (0.4, −0.39, 0.74): the conductivity mass is 2.6, and α uses ⟨√m⟩² = 3.3. Summed over the polar modes, α is 1.47, and with a mean phonon of 25 meV the length √(ħ/2mω) is 6.8 Å. The polaron is bound by 37.6 meV, and its mass is 3.6. With the band's anisotropy, the coupling is taken to add to the polaron's mass as α = 1.80 would in a round band. By direction and band, the masses run from about 1.5 to 22 or more, so one mass stands for them only roughly.", "Holes, at Γ: the conductivity mass is 1.9, and α uses ⟨√m⟩² = 1.9. Summed over the polar modes, α is 1.11, and with a mean phonon of 25 meV the length √(ħ/2mω) is 8.9 Å. The polaron is bound by 28.4 meV, and its mass is 2.3. None of these numbers for the holes counts as a value, since in r²SCAN another valley at a point near k = (0.56, −0.34, 1.04), or a flat stretch of the band, lies within 0.05 eV of their edge, and the model leaves that out.", "With so narrow a calculated gap, ε∞ and a light band's mass can be far off, and the polarons' values with them.", "The remaining notes are on the crystal's structure and ground state.", "The crystal's relaxation began in space group R3 with 10 atoms in the primitive cell, and ended within 0.03 Å of the higher symmetry of space group R-3.", "In r²SCAN, a gap as narrow as this crystal's is often half the real one, or less."]}, "run_times": {"this_property": ["r²SCAN DFPT Γ-point phonons, permittivity and Born charges with their ground state (10 atoms, 7×7×7 k-mesh, further k-points of its own for the field's response): 2.8 min on 16 vCPUs (Intel Xeon).", "r²SCAN DFPT Γ-point phonons with their ground state (10 atoms, 11×11×11 k-mesh): 3.6 min on 16 vCPUs (Intel Xeon).", "r²SCAN single point with band energies (10 atoms, 6×6×6 k-mesh, bands at 392 k-points): 18 s on 16 vCPUs (Intel Xeon).", "r²SCAN single point with band energies, 4 runs (10 atoms, 6×6×6 k-mesh): from 19 s (bands at 15 k-points) to 34 s (bands at 77 k-points) on 4 vCPUs (Intel Xeon), summing to 96 s.", "Together these used 1.9 vCPU-hours."]}}